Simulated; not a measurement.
{"series": "A metal's adatom takes a ligand from the terrace and desorbs (the metal and its face: Ni on Ni(111); the element that it takes: Br; the atoms of that element that it already has: 1; its other ligands, which are O atoms: 0)", "what_changes": "the atoms of that element on the cell's terrace", "about": "These values are gathered from the members' own records, and the series may have further members that aren't given here. A pair of members is compared in the methods that have both. The methods disagree on it if two put it in opposite orders, each by more than any stated margin, and it's otherwise too close to tell if one is within that margin. Signs are counted likewise. A percentage is null where the mean size is within the margin. Agreement between methods doesn't show that they're right.", "quantities": [{"quantity": "the barrier to the ligand's uptake, from the lowest earlier minimum, in eV", "methods_and_checks": ["Plane-wave PAW DFT on slabs in the DFT code, with no zero-point terms. A learned potential proposed the structures, r²SCAN+rVV10 converged them, and any other method is a single point on those. This sort of step hasn't been checked against measurements. In a related check of 14 measured bonds of H, O, Cl and I atoms to metals, r²SCAN+rVV10 overbound by a mean 12% (28% in the four with a halogen), where RPBE erred by 5%. The methods' agreement is therefore also counted without them. Each member's path starts from just one arrangement. So a difference of several tenths of an eV, or as much as a barrier itself, may only reflect the side from which the ligand comes, or a missed path."], "members": [{"member": "1", "note": "Its own record lists a doubt. The barrier counts from before a move of 2.1 Å to the path's start, whose own saddle wasn't located. ", "r²SCAN+rVV10": 0.09, "rev-vdW-DF2": 0.07, "RPBE": 0.06}, {"member": "4", "note": "Its own record lists a doubt.", "r²SCAN+rVV10": 0.1, "rev-vdW-DF2": 0.03, "RPBE": 0.0}], "agreement": {"margin": 0.03, "rev-vdW-DF2 against r²SCAN+rVV10": {"on_each_member's_sign": {"agree": 1, "disagree": 0, "too_close_to_tell": 1}, "on_each_pair's_order": {"agree": 0, "disagree": 0, "too_close_to_tell": 1}, "mean_difference": -0.045, "mean_absolute_difference_as_percent_of_the_mean_size": 47.4, "mean_absolute_difference_in_changes_between_members_as_percent_of_their_mean_size": null}, "RPBE against r²SCAN+rVV10": {"on_each_member's_sign": {"agree": 1, "disagree": 0, "too_close_to_tell": 1}, "on_each_pair's_order": {"agree": 0, "disagree": 0, "too_close_to_tell": 1}, "mean_difference": -0.065, "mean_absolute_difference_as_percent_of_the_mean_size": 68.4, "mean_absolute_difference_in_changes_between_members_as_percent_of_their_mean_size": null}}}, {"quantity": "the reaction energy of the ligand's uptake, to the lowest adsorbed product found, in eV", "methods_and_checks": ["Plane-wave PAW DFT on slabs in the DFT code, with no zero-point terms. A learned potential proposed the structures, r²SCAN+rVV10 converged them, and any other method is a single point on those. This sort of step hasn't been checked against measurements. In a related check of 14 measured bonds of H, O, Cl and I atoms to metals, r²SCAN+rVV10 overbound by a mean 12% (28% in the four with a halogen), where RPBE erred by 5%. The methods' agreement is therefore also counted without them."], "members": [{"member": "1", "note": "Its own record lists a doubt.", "r²SCAN+rVV10": -0.1, "rev-vdW-DF2": -0.15, "RPBE": -0.11}, {"member": "4", "note": "Its own record lists a doubt.", "r²SCAN+rVV10": -0.43, "rev-vdW-DF2": -0.55, "RPBE": -0.6}], "agreement": {"margin": 0.03, "rev-vdW-DF2 against r²SCAN+rVV10": {"on_each_member's_sign": {"agree": 2, "disagree": 0}, "on_each_pair's_order": {"agree": 1, "disagree": 0}, "mean_difference": -0.085, "mean_absolute_difference_as_percent_of_the_mean_size": 32.1, "mean_absolute_difference_in_changes_between_members_as_percent_of_their_mean_size": 21.2}, "RPBE against r²SCAN+rVV10": {"on_each_member's_sign": {"agree": 2, "disagree": 0}, "on_each_pair's_order": {"agree": 1, "disagree": 0}, "mean_difference": -0.09, "mean_absolute_difference_as_percent_of_the_mean_size": 34.0, "mean_absolute_difference_in_changes_between_members_as_percent_of_their_mean_size": 48.5}}}, {"quantity": "the desorption energy of the lowest adsorbed product found, in eV", "methods_and_checks": ["Plane-wave PAW DFT on slabs in the DFT code, with no zero-point terms. A learned potential proposed the structures, r²SCAN+rVV10 converged them, and any other method is a single point on those. This sort of step hasn't been checked against measurements. In a related check of 14 measured bonds of H, O, Cl and I atoms to metals, r²SCAN+rVV10 overbound by a mean 12% (28% in the four with a halogen), where RPBE erred by 5%. The methods' agreement is therefore also counted without them."], "members": [{"member": "1", "note": "Its own record lists a doubt.", "r²SCAN+rVV10": 3.49, "rev-vdW-DF2": 3.36, "RPBE": 1.93}, {"member": "4", "note": "Its own record lists a doubt.", "r²SCAN+rVV10": 3.19, "rev-vdW-DF2": 3.11, "RPBE": 1.45}], "agreement": {"margin": 0.03, "all methods but RPBE": {"on_each_member's_sign": {"agree": 2, "disagree": 0}, "on_each_pair's_order": {"agree": 1, "disagree": 0}}, "all methods": {"on_each_member's_sign": {"agree": 2, "disagree": 0}, "on_each_pair's_order": {"agree": 1, "disagree": 0}}, "rev-vdW-DF2 against r²SCAN+rVV10": {"on_each_member's_sign": {"agree": 2, "disagree": 0}, "on_each_pair's_order": {"agree": 1, "disagree": 0}, "mean_difference": -0.105, "mean_absolute_difference_as_percent_of_the_mean_size": 3.1, "mean_absolute_difference_in_changes_between_members_as_percent_of_their_mean_size": 16.7}, "RPBE against r²SCAN+rVV10": {"on_each_member's_sign": {"agree": 2, "disagree": 0}, "on_each_pair's_order": {"agree": 1, "disagree": 0}, "mean_difference": -1.65, "mean_absolute_difference_as_percent_of_the_mean_size": 49.4, "mean_absolute_difference_in_changes_between_members_as_percent_of_their_mean_size": 60.0}}}, {"quantity": "the reaction energy, to the product in the gas, in eV", "methods_and_checks": ["Plane-wave PAW DFT on slabs in the DFT code, with no zero-point terms. A learned potential proposed the structures, r²SCAN+rVV10 converged them, and any other method is a single point on those. This sort of step hasn't been checked against measurements. In a related check of 14 measured bonds of H, O, Cl and I atoms to metals, r²SCAN+rVV10 overbound by a mean 12% (28% in the four with a halogen), where RPBE erred by 5%. The methods' agreement is therefore also counted without them."], "members": [{"member": "1", "note": "Its own record lists a doubt.", "r²SCAN+rVV10": 3.39, "rev-vdW-DF2": 3.21, "RPBE": 1.82}, {"member": "4", "note": "Its own record lists a doubt.", "r²SCAN+rVV10": 2.77, "rev-vdW-DF2": 2.57, "RPBE": 0.85}], "agreement": {"margin": 0.03, "all methods but RPBE": {"on_each_member's_sign": {"agree": 2, "disagree": 0}, "on_each_pair's_order": {"agree": 1, "disagree": 0}}, "all methods": {"on_each_member's_sign": {"agree": 2, "disagree": 0}, "on_each_pair's_order": {"agree": 1, "disagree": 0}}, "rev-vdW-DF2 against r²SCAN+rVV10": {"on_each_member's_sign": {"agree": 2, "disagree": 0}, "on_each_pair's_order": {"agree": 1, "disagree": 0}, "mean_difference": -0.19, "mean_absolute_difference_as_percent_of_the_mean_size": 6.2, "mean_absolute_difference_in_changes_between_members_as_percent_of_their_mean_size": 3.2}, "RPBE against r²SCAN+rVV10": {"on_each_member's_sign": {"agree": 2, "disagree": 0}, "on_each_pair's_order": {"agree": 1, "disagree": 0}, "mean_difference": -1.75, "mean_absolute_difference_as_percent_of_the_mean_size": 56.7, "mean_absolute_difference_in_changes_between_members_as_percent_of_their_mean_size": 56.5}}}]}